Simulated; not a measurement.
{"material": "amorphous Ti₀.₆Hf₀.₄O₂ on Ge", "family": "amorphous insulators on silicon, germanium and other cubic channels", "design": {"channel": "Ge", "host": "Ti", "guest": "Hf", "share": 0.4, "nitrogen": 0}, "what": "one cell of amorphous Ti₀.₆Hf₀.₄O₂", "formula": "Hf14Ti21O70", "method": "Quenched from the melt with the learned potential PET-MAD, which also gave the vibrations, and relaxed with its cell in r²SCAN (our DFT code). The gap with vibrations is from one snapshot, so its difference from the gap at rest is noisy. A gap is at Γ. It passes over one filled level for every 20 anions, and up to as many empty ones that are spread over fewer than ten atoms. The optical permittivity is from r²SCAN in VASP.", "check_against_measurements": {"summary": "This method failed its check, against internal photoemission from one group on 12 channels and photoemission from seven groups on silicon. Between channels, a change in the insulator's conduction edge over the channel's valence edge was 0.68 eV off (root mean square), where 0.5 was allowed and predicting no change gives 0.70. A change of insulator was 0.69 eV off for electrons, against 0.64, and 0.87 for holes, against 0.92. Without silica, both were about twice as far off as predicting no change. Against internal photoemission, the conduction edges of insulators other than silica lay 0.5 eV too low on silicon, on average, and 0.5 eV too high on germanium. Barriers for holes were 0.7 eV too high on average, and Al₂O₃'s and HfO₂'s on silicon 0.9 to 2.3 eV too high. Nine of the alloy channels weren't compared, SiGe among them. The channel's gap, which the barrier for electrons subtracts, is unchecked, as are the density, the permittivity and the bonds.", "properties": {}}, "caveats": ["By our own rule, a cell is partly crystallised if its cations' strongest Bragg peak is over half a perfect crystal's. Glassy ones have 0.15 to 0.4 of it, and some lie between.", "The hybrid's gaps of these glasses can miss those of real films by about 2 eV either way. Silica's is 9.9 eV against a measured 8.9 (Afanas'ev and Stesmans, 2000)."], "quench_ps": 14.1, "partly_crystallised": false, "density_g_cm3": 5.791, "optical_permittivity_zz": 4.647, "gap_ev": {"r2scan": 3.595, "hse06": 4.82, "dielectric_dependent_pbe0": 5.25, "dielectric_dependent_pbe0_with_vibrations": 5.041}, "cations": {"Hf": {"anions_around": 6.357, "median_bond_angstrom": 2.103}, "Ti": {"anions_around": 5.524, "median_bond_angstrom": 1.944}}, "largest_force_left_ev_angstrom": 0.029, "structure_from_learned_potential": {"lattice_angstrom": [[10.995, 0.0, 0.0], [0.0, 10.995, 0.0], [0.0, 0.0, 10.995]], "sites_fractional": [["O", 0.5139, 0.1863, 0.2164], ["Hf", 0.2782, 0.0706, 0.8908], ["Ti", 0.8989, 0.2147, 0.381], ["O", 0.2323, 0.2894, 0.9453], ["Hf", 0.3872, 0.3615, 0.8638], ["O", 0.8095, 0.552, 0.6489], ["O", 0.8609, 0.1648, 0.5369], ["Hf", 0.7294, 0.0266, 0.4953], ["O", 0.6892, 0.2922, 0.0946], ["O", 0.3462, 0.7406, 0.062], ["Ti", 0.8152, 0.4709, 0.3349], ["O", 0.2714, 0.675, 0.6582], ["O", 0.8737, 0.7299, 0.5094], ["Ti", 0.4672, 0.857, 0.0664], ["O", 0.7922, 0.5144, 0.0937], ["O", 0.5829, 0.5928, 0.5936], ["O", 0.0313, 0.231, 0.0922], ["O", 0.6972, 0.0109, 0.0905], ["O", 0.2487, 0.4909, 0.1438], ["Ti", 0.7116, 0.7053, 0.5836], ["O", 0.9906, 0.8226, 0.3495], ["O", 0.0952, 0.4888, 0.5824], ["Ti", 0.4341, 0.1899, 0.361], ["O", 0.7818, 0.3374, 0.7194], ["O", 0.3016, 0.5269, 0.8986], ["O", 0.543, 0.5263, 0.0954], ["O", 0.17, 0.0557, 0.0355], ["Ti", 0.1412, 0.7792, 0.2846], ["O", 0.9105, 0.955, 0.5479], ["O", 0.0217, 0.7301, 0.6932], ["O", 0.0217, 0.463, 0.0507], ["Ti", 0.7629, 0.1822, 0.7848], ["Ti", 0.1636, 0.3436, 0.0801], ["Ti", 0.6503, 0.4485, 0.688], ["O", 0.3892, 0.0232, 0.6411], ["O", 0.3041, 0.0837, 0.3566], ["O", 0.6318, 0.1585, 0.8741], ["O", 0.8763, 0.3308, 0.2516], ["Ti", 0.552, 0.4957, 0.4329], ["O", 0.2383, 0.6373, 0.3377], ["Ti", 0.5448, 0.8305, 0.3769], ["O", 0.5022, 0.6756, 0.3794], ["O", 0.1995, 0.9159, 0.2372], ["O", 0.5508, 0.1058, 0.451], ["O", 0.6656, 0.1065, 0.6514], ["O", 0.0326, 0.2841, 0.6497], ["Ti", 0.9482, 0.426, 0.6318], ["Hf", 0.5757, 0.1418, 0.0439], ["O", 0.4379, 0.384, 0.3033], ["O", 0.3751, 0.2579, 0.5216], ["Ti", 0.2857, 0.4655, 0.3215], ["Hf", 0.9928, 0.079, 0.9542], ["O", 0.8484, 0.6661, 0.9319], ["O", 0.6545, 0.4258, 0.3007], ["Ti", 0.5528, 0.3777, 0.1609], ["Ti", 0.0113, 0.8259, 0.5367], ["O", 0.1742, 0.1467, 0.5591], ["Hf", 0.49, 0.1744, 0.6419], ["O", 0.2653, 0.3926, 0.7079], ["O", 0.6099, 0.3794, 0.5266], ["Ti", 0.2017, 0.3185, 0.5668], ["Ti", 0.2405, 0.6263, 0.0288], ["O", 0.3859, 0.1858, 0.8007], ["O", 0.118, 0.9338, 0.6454], ["O", 0.5227, 0.3479, 0.7343], ["Ti", 0.8083, 0.9607, 0.1928], ["Hf", 0.1748, 0.5536, 0.7469], ["O", 0.4705, 0.3067, 0.0176], ["O", 0.186, 0.3712, 0.4041], ["Hf", 0.3318, 0.6906, 0.4897], ["O", 0.7291, 0.8764, 0.3371], ["O", 0.7611, 0.7591, 0.7277], ["Ti", 0.8385, 0.7337, 0.3358], ["Hf", 0.9433, 0.6317, 0.0873], ["O", 0.1131, 0.1105, 0.8137], ["Hf", 0.2693, 0.9889, 0.5205], ["Hf", 0.8711, 0.341, 0.0693], ["Hf", 0.1505, 0.0964, 0.2146], ["O", 0.1801, 0.817, 0.4668], ["O", 0.4363, 0.0161, 0.0052], ["O", 0.88, 0.3948, 0.4661], ["O", 0.6413, 0.854, 0.5332], ["Hf", 0.0117, 0.0953, 0.6476], ["O", 0.7251, 0.6147, 0.3984], ["O", 0.2414, 0.2549, 0.1969], ["Ti", 0.1227, 0.8335, 0.8103], ["O", 0.2683, 0.898, 0.8455], ["O", 0.6338, 0.5299, 0.8379], ["O", 0.9513, 0.0137, 0.1333], ["O", 0.5883, 0.775, 0.9975], ["Hf", 0.664, 0.6112, 0.9893], ["O", 0.8858, 0.0656, 0.7802], ["O", 0.0121, 0.8979, 0.9034], ["O", 0.1355, 0.6783, 0.8949], ["O", 0.0373, 0.1422, 0.3512], ["O", 0.4038, 0.8632, 0.4616], ["O", 0.503, 0.8803, 0.2235], ["O", 0.8639, 0.221, 0.9332], ["Ti", 0.8865, 0.6532, 0.7686], ["O", 0.3771, 0.5105, 0.4717], ["O", 0.9882, 0.5064, 0.7835], ["O", 0.7917, 0.0943, 0.3259], ["O", 0.8411, 0.7797, 0.1634], ["O", 0.9255, 0.5908, 0.277], ["O", 0.1096, 0.6988, 0.1335]]}, "structure_after_r2scan": {"lattice_angstrom": [[10.893, 0.177, -0.076], [0.177, 11.024, 0.047], [-0.076, 0.047, 11.046]], "sites_fractional": [["O", 0.513, 0.1836, 0.216], ["Hf", 0.2812, 0.0705, 0.8909], ["Ti", 0.8981, 0.21, 0.3789], ["O", 0.236, 0.2832, 0.9474], ["Hf", 0.3875, 0.3573, 0.8615], ["O", 0.8065, 0.556, 0.6523], ["O", 0.8603, 0.1677, 0.5349], ["Hf", 0.7278, 0.0283, 0.4956], ["O", 0.6913, 0.2883, 0.0995], ["O", 0.345, 0.7355, 0.0621], ["Ti", 0.8172, 0.4715, 0.3361], ["O", 0.2739, 0.6702, 0.6562], ["O", 0.8745, 0.7311, 0.51], ["Ti", 0.4603, 0.8565, 0.0645], ["O", 0.7903, 0.5141, 0.0921], ["O", 0.5785, 0.5992, 0.5906], ["O", 0.0347, 0.2296, 0.0938], ["O", 0.7066, 0.0096, 0.0895], ["O", 0.2495, 0.4876, 0.1466], ["Ti", 0.7102, 0.7068, 0.5831], ["O", 0.9873, 0.8254, 0.3511], ["O", 0.0906, 0.4915, 0.5823], ["Ti", 0.4291, 0.1911, 0.3572], ["O", 0.7804, 0.341, 0.7207], ["O", 0.2987, 0.5204, 0.8999], ["O", 0.5398, 0.5245, 0.0913], ["O", 0.1745, 0.0538, 0.0353], ["Ti", 0.1379, 0.779, 0.2839], ["O", 0.9085, 0.9558, 0.5514], ["O", 0.023, 0.7312, 0.6954], ["O", 0.0226, 0.4608, 0.0532], ["Ti", 0.7608, 0.1861, 0.7869], ["Ti", 0.1671, 0.3405, 0.0809], ["Ti", 0.6452, 0.452, 0.6874], ["O", 0.3922, 0.0222, 0.6381], ["O", 0.304, 0.081, 0.3578], ["O", 0.6321, 0.1592, 0.8775], ["O", 0.8805, 0.3307, 0.2537], ["Ti", 0.5529, 0.4975, 0.4279], ["O", 0.2364, 0.6383, 0.3399], ["Ti", 0.5431, 0.8301, 0.3721], ["O", 0.5019, 0.6758, 0.3718], ["O", 0.2015, 0.9116, 0.237], ["O", 0.5511, 0.1092, 0.449], ["O", 0.6675, 0.1089, 0.6513], ["O", 0.0321, 0.286, 0.6508], ["Ti", 0.9454, 0.4293, 0.6335], ["Hf", 0.5785, 0.1392, 0.0468], ["O", 0.4386, 0.3823, 0.3029], ["O", 0.3719, 0.2593, 0.5192], ["Ti", 0.2838, 0.4672, 0.3224], ["Hf", 0.995, 0.0794, 0.9546], ["O", 0.8446, 0.6654, 0.9323], ["O", 0.6549, 0.43, 0.2978], ["Ti", 0.5518, 0.3766, 0.16], ["Ti", 0.0123, 0.8262, 0.5388], ["O", 0.1727, 0.147, 0.5589], ["Hf", 0.4879, 0.1737, 0.6403], ["O", 0.2623, 0.3905, 0.7071], ["O", 0.614, 0.3848, 0.5267], ["Ti", 0.1981, 0.3195, 0.5662], ["Ti", 0.2401, 0.6233, 0.0295], ["O", 0.3868, 0.1835, 0.7978], ["O", 0.1195, 0.9335, 0.6469], ["O", 0.522, 0.347, 0.7314], ["Ti", 0.817, 0.9575, 0.1947], ["Hf", 0.1737, 0.5554, 0.7457], ["O", 0.4724, 0.3067, 0.017], ["O", 0.183, 0.3752, 0.4036], ["Hf", 0.3349, 0.6909, 0.4905], ["O", 0.7268, 0.8734, 0.3321], ["O", 0.7591, 0.7636, 0.7263], ["Ti", 0.8383, 0.7327, 0.338], ["Hf", 0.9415, 0.6299, 0.0893], ["O", 0.1131, 0.1105, 0.8137], ["Hf", 0.2688, 0.9887, 0.5206], ["Hf", 0.8722, 0.3406, 0.0715], ["Hf", 0.1522, 0.0937, 0.2137], ["O", 0.1797, 0.818, 0.4677], ["O", 0.4394, 0.018, 0.0047], ["O", 0.8792, 0.3963, 0.4688], ["O", 0.641, 0.8569, 0.5279], ["Hf", 0.0113, 0.0977, 0.6483], ["O", 0.7277, 0.6151, 0.4002], ["O", 0.2453, 0.2499, 0.1993], ["Ti", 0.1251, 0.8364, 0.8117], ["O", 0.272, 0.8966, 0.8497], ["O", 0.6254, 0.5325, 0.8364], ["O", 0.959, 0.0146, 0.1358], ["O", 0.5865, 0.7769, 0.0003], ["Hf", 0.6584, 0.6099, 0.9873], ["O", 0.8862, 0.0691, 0.7804], ["O", 0.0128, 0.8994, 0.9048], ["O", 0.1371, 0.6799, 0.8943], ["O", 0.039, 0.1355, 0.3515], ["O", 0.4043, 0.8612, 0.4616], ["O", 0.4976, 0.8834, 0.2199], ["O", 0.8649, 0.2243, 0.934], ["Ti", 0.8864, 0.6569, 0.7717], ["O", 0.3795, 0.5107, 0.4688], ["O", 0.9895, 0.5082, 0.7849], ["O", 0.7936, 0.0896, 0.3269], ["O", 0.8455, 0.7804, 0.1636], ["O", 0.9255, 0.589, 0.2769], ["O", 0.1082, 0.6969, 0.1339]]}, "run_times": ["r²SCAN and HSE06 on the channel's crystal in our DFT code (8 atoms): 44 s on 16 vCPUs (Intel Xeon).", "melt, quench and vibrations of the glass with PET-MAD, 6 runs (105 atoms): 894 to 1,101 s each on 4 vCPUs (Intel Xeon).", "r²SCAN relaxation of the glass in our DFT code, 6 runs (105 atoms): 194 to 494 s each on 16 vCPUs (AMD EPYC).", "levels of the glass in our DFT code, once with HSE06 and twice with dielectric-dependent PBE0, 6 runs (105 atoms): 345 to 821 s each on 16 vCPUs (AMD EPYC, Intel Xeon).", "melt and quench of the insulator on the channel with PET-MAD, 10 runs (224 atoms): 819 to 1,244 s each on 16 vCPUs (AMD EPYC, Intel Xeon).", "r²SCAN relaxation of the stack in our DFT code, 10 runs (224 atoms): 231 to 688 s each on 16 vCPUs (AMD EPYC, Intel Xeon)."]}